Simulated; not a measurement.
{"formula": "Pd3RhO6", "space_group": "Cmmm", "property": "orbital make-up of the electronic states", "method": {"name": "r²SCAN, with Löwdin's projections of the states", "program": "our DFT code", "known_error": "In our tests on 61 crystals, our DFT code and VASP agreed within 0.05 eV on a centre and 1 point on a share nine times in ten, but another choice of orbitals often changes a share by 10 to 60% of itself, and typically moves a centre by 0.1 eV, or by 0.3 for an early metal's d and 0.7 for a metal's p."}, "notes": ["Our DFT code projects the states on free atoms' orbitals, made orthogonal by Löwdin's method, and our own script averages over energy, so counts and shares are approximate.", "A shell's centre is the mean energy of the middle 80% of its filled states, over all its element's atoms, and its marks are the means around their 10% and 90% points. Its count includes its share of the bonds, so a formally empty shell has one too.", "What a shell has below the lowest energy that is counted, as in the 2s bands of N, O and F, is left out, so its count can be short.", "Energies are from the Fermi level, and states are counted down to −12 eV. A shell may have gaps between its marks, so its centre is a mean and needn't be a level. Weight in a distant band can pull a mark far out, and the centre too.", "Densities of states are of both spins, and are converged to about 5%, except beside narrow peaks and in dips. Those at the Fermi level are averaged over about 0.1 eV, so beside a steep edge they take in its tail.", "The rest of the states lies in shells that aren't named, such as most elements' outer s, or in no orbital, as between the atoms. Most metals' empty p shells aren't projected on, so their neighbours' counts and shares take in part of that weight.", "The remaining notes are on the crystal's structure and ground state.", "Without a U, r²SCAN can turn an insulating oxide or halide with moments into a metal.", "r²SCAN can give a metal moments that are too large, or that the real one lacks, and can choose the wrong order."], "caution": "The crystal's structure or ground state is in some doubt; see the notes after the results.", "values": {"filled_shells": {"Pd 4d": {"electrons_per_atom": 8.2, "centre_eV": -3.62, "lower_mark_eV": -7.1, "upper_mark_eV": -1.3}, "Rh 4d": {"electrons_per_atom": 7.3, "centre_eV": -2.24, "lower_mark_eV": -6.4, "upper_mark_eV": -0.5}, "O 2p": {"electrons_per_atom": 4.8, "centre_eV": -4.8, "lower_mark_eV": -7.3, "upper_mark_eV": -1.5}}, "states_at_the_fermi_level_per_eV_per_atom": 0.29, "mean_states_per_eV_per_atom_in_ranges_from_the_fermi_level": {"−1.5 to 0 eV": 0.66, "−0.3 to 0 eV": 0.35, "0 to 0.3 eV": 0.2, "0 to 1.5 eV": 0.44}, "shares_at_the_fermi_level_percent": {"O 2p": 32, "Rh 4d": 30, "Pd 4d": 29, "the rest": 9}, "states_at_the_fermi_level_per_eV_per_atom_of_its_element": {"Pd 4d": 0.28, "Rh 4d": 0.87, "O 2p": 0.15}}, "structure": {"cell": {"a": 7.316, "b": 10.004, "c": 3.08}, "sites": [["Pd", "2a", 0, 0, 0], ["Pd", "4f", 0.25, 0.25, 0.5], ["Rh", "2b", 0.5, 0, 0], ["O", "4j", 0, 0.3651, 0.5], ["O", "8p", 0.2046, 0.1261, 0]], "relaxed_in": "r²SCAN", "starting_structure": "a calculated one from the Alexandria database"}, "ground_state": {"method": "r²SCAN", "program": "our DFT code", "energy_above_hull_meV_per_atom": 101, "magnetic_order": "antiferromagnetic"}, "notes_on_the_results": {"notes": ["Within 1.5 eV of the Fermi level the density of states, per eV and atom and averaged over about 0.1 eV, is highest (1.06) at −1.40 eV. Within 1.5 eV of the Fermi level it is lowest (0.19) at +0.15 eV.", "The remaining notes are on the crystal's structure and ground state.", "The ground state leaves out spin–orbit coupling, which is strong on Rh, and can change or remove the moments, and with them the order and any gap."]}, "run_times": {"this_property": ["Our DFT code, r²SCAN single point with density of states (20 atoms, 6×6×6 k-mesh, 11×11×11 k-mesh for the density of states, spin-polarised): 2.4 min on 16 vCPUs (Intel Xeon)."]}}